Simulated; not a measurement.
{"formula": "LaSe2", "space_group": "P4bm", "property": "refractive index and optical absorption", "method": {"name": "r²SCAN+rVV10 by independent particles, moved to HSE06's gap, without excitons, local fields, phonons or spin–orbit coupling", "program": "dft", "known_error": "In our tests on 54 crystals with direct gaps over 1.2 eV, it missed the refractive index measured below the gap by 3% on average, while Abbe numbers were about a quarter too high, and absorption near the edge was often only half the measured."}, "notes": ["r²SCAN+rVV10 misplaces the f levels of La, so the transitions from or to them are unreliable."], "caution": "The crystal's structure or ground state is in some doubt; see the notes after the results.", "values": {"refractive_index_at_long_wavelengths": 3.34, "electronic_permittivity": 11.1, "refractive_index_at_589_nm": 2.88, "refractive_index_at_589_nm_by_polarisation": {"across c": 3.03, "along c": 3.1}, "birefringence_at_long_wavelengths": 0.785, "birefringence_at_589_nm": 0.071, "abbe_number": null, "onset_of_direct_absorption_at_1_per_μm_eV": 1.48, "onset_above_band_gap_eV": 0.77, "onset_of_direct_absorption_at_10_per_μm_eV": 1.81, "direct_absorption_at_589_nm_per_μm": 40, "efficiency_of_an_ideal_solar_cell_0.5_μm_thick_by_direct_absorption_percent": 11.5}, "structure": {"cell": {"a": 8.51, "c": 8.592}, "sites": [["La", "2a", 0, 0, 0], ["La", "2b", 0.5, 0, 0.0032], ["La", "4c", 0.2375, 0.7375, 0.5545], ["Se", "2a", 0, 0, 0.6401], ["Se", "2b", 0.5, 0, 0.6455], ["Se", "4c", 0.2466, 0.7466, 0.9117], ["Se", "8d", 0.0379, 0.2535, 0.2759]], "relaxed_in": "r²SCAN+rVV10", "starting_structure": "a guess, made by putting other elements into another crystal's structure, and relaxing or resizing it with learned potentials"}, "ground_state": {"method": "r²SCAN+rVV10", "program": "dft", "energy_above_hull_meV_per_atom": 0, "magnetic_order": "none"}, "notes_on_the_results": {"notes": ["Every transition is moved up by 0.32 eV, which makes the least direct gap 1.22 eV, as in HSE06. The band gap in HSE06 is 0.71 eV, and without phonons nothing is absorbed between the two.", "The transition across r²SCAN+rVV10's least direct gap, at Γ, is forbidden or nearly so: its Kane energy 2|p|²/m is under 0.01 eV. The first transition at that point whose mean Kane energy is 1 eV or more lies 1.78 eV higher.", "Some polarisation reaches 1 per μm at 1.47 eV, and at 1.95 eV all of them do, a spread of 0.48 eV. By axis, it is first reached at 1.47 eV across c and 1.95 eV along c.", "Up to 8 eV, the mean ε₂, smoothed by 0.1 eV, has peaks of 16 at 2.0 eV and 11 at 5.9 eV.", "Light of 589 nm lies above the direct gap, so the index there is the real part of a complex one, which we haven't tested and which can change fast with the wavelength. The mean index doesn't rise from 656 nm to 486, where it is 4.81 and 3.01, so it has no Abbe number.", "Sunlight (AM1.5G) offers 60.3 mA/cm² above the band gap of 0.71 eV, of which a film 500 nm thick on a mirror, with no reflection at its front, absorbs 30.2 by direct transitions. With only the radiative loss of a perfect absorber with that gap, a film's efficiency would be 11.5%. With so indirect a gap a real film also absorbs with a phonon's help, as silicon does, and could be far more efficient.", "The onsets share the error of HSE06's gap. In our tests on 27 semiconductors to which it gave under 1 eV, HSE06 missed the measured gap by 0.2 eV on average.", "The remaining notes are on the crystal's structure and ground state.", "In r²SCAN+rVV10, a gap as narrow as this crystal's is often half the real one, or less."]}, "run_times": {"this_property": ["HSE06 single point with band energies (24 atoms, 32 k-points, bands at 3 k-points): 1.8 min on 32 vCPUs (AMD EPYC).", "r²SCAN+rVV10 single point with independent-particle optics (24 atoms, 54 k-points, 380 bands, k·p interpolation between the k-points): 8.7 min on 4 vCPUs (Intel Xeon).", "r²SCAN+rVV10 single point with independent-particle optics (24 atoms, 54 k-points, 1 k-point for the optics, 132 empty bands): 28 s on 16 vCPUs (AMD EPYC).", "Together these used 1.7 vCPU-hours."]}}